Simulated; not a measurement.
{"formula": "CaCr4(PO4)4", "space_group": "P1", "property": "magnetic ordering temperature, exchange couplings and magnons", "method": {"name": "r²SCAN+U (U = 1 eV on Cr) fit to collinear orders' energies, with a classical Monte Carlo", "program": "The DFT code and UppASD 6.0.2", "known_error": "On oxides and fluorides with a U it was mostly too low, and came within a quarter of the measured ordering temperature for 7 of 9 in our first test but only 1 of 11 in a second, where it gave 0.1 to 2 times the measured one, and it was far too high for a ferromagnetic iodide."}, "notes": ["These values belong to the calculated collinear order, which may well not be the real one, and another order would have others.", "The couplings are from the energies of collinear orders, with the relaxed crystal held. 24 runs were made, in cells of up to 50 atoms. The k-meshes have 36 to 72 points.", "The Curie–Weiss temperature is much rougher than an ordering temperature, and can have the wrong sign where couplings compete.", "A coupling's neighbours are the number of such pairs that an atom of its first site has, on average.", "With a U the couplings and magnons may still be too strong. Classical spins order too low, which can hide that in the temperature.", "An element's sites are numbered as they come in the structure.", "The remaining notes are on the crystal's structure and ground state.", "In our tests on oxides, the gap in r²SCAN with a U missed measured ones by 0.5 eV on average, and was about as often too wide as too narrow.", "r²SCAN+U can choose the wrong magnetic order, or give one to a crystal that really has none."], "caution": "Some of these results are doubtful; see the notes after them.", "values": {"curie_temperature_K": null, "mean_field_temperature_K": 73, "curie_weiss_temperature_K": -51, "model_keeps_the_order": true, "magnon_bandwidth_meV": 13, "mean_spins_with_what_they_induce_μB": {"Cr1": 3.0, "Cr2": 4.0, "Cr3": 4.0, "Cr4": 3.0}, "chief_couplings": [{"pair": "Cr2–Cr3", "distance_Å": 3.03, "neighbours": 1, "spins": "opposed", "J_meV": -11.5}, {"pair": "Cr2–Cr4", "distance_Å": 3.21, "neighbours": 1, "spins": "opposed", "J_meV": -5.0}, {"pair": "Cr2–Cr4", "distance_Å": 3.56, "neighbours": 1, "spins": "opposed", "J_meV": -3.2}, {"pair": "Cr1–Cr3", "distance_Å": 3.22, "neighbours": 1, "spins": "opposed", "J_meV": -3.5}, {"pair": "Cr1–Cr3", "distance_Å": 3.6, "neighbours": 1, "spins": "opposed", "J_meV": -5.8}, {"pair": "Cr3–Cr4", "distance_Å": 3.93, "neighbours": 1, "spins": "parallel", "J_meV": 2.8}, {"pair": "Cr1–Cr2", "distance_Å": 4.02, "neighbours": 1, "spins": "parallel", "J_meV": 3.5}, {"pair": "Cr1–Cr2", "distance_Å": 5.32, "neighbours": 1, "spins": "parallel", "J_meV": 0.9}, {"pair": "Cr1–Cr1", "distance_Å": 5.5, "neighbours": 2, "spins": "parallel", "J_meV": -2.3}]}, "structure": {"cell": {"a": 5.5, "b": 6.345, "c": 9.272, "alpha": 76.23, "beta": 82.15, "gamma": 78.3}, "sites": [["Ca", "1a", 0.0188, -0.0084, 0.0037], ["Cr", "1a", 0.0778, 0.4803, 0.0365], ["Cr", "1a", 0.2644, 0.5852, 0.4144], ["Cr", "1a", 0.6192, 0.2815, 0.2408], ["Cr", "1a", 0.8066, 0.3785, 0.6111], ["P", "1a", 0.138, 0.1399, 0.3616], ["P", "1a", 0.2491, 0.2858, 0.7293], ["P", "1a", 0.6364, 0.587, 0.9134], ["P", "1a", 0.7413, 0.7222, 0.2857], ["O", "1a", 0.057, 0.1324, 0.7365], ["O", "1a", 0.1161, 0.4977, 0.6257], ["O", "1a", 0.1386, 0.1934, 0.1867], ["O", "1a", 0.2066, 0.8972, 0.4161], ["O", "1a", 0.2405, 0.3041, 0.8936], ["O", "1a", 0.3308, 0.2633, 0.3975], ["O", "1a", 0.3656, 0.6622, 0.9746], ["O", "1a", 0.5152, 0.2178, 0.6689], ["O", "1a", 0.5443, 0.6089, 0.2438], ["O", "1a", 0.6451, 0.5451, 0.7605], ["O", "1a", 0.6953, 0.9692, 0.2167], ["O", "1a", 0.7619, 0.3663, 0.023], ["O", "1a", 0.7439, 0.6643, 0.4541], ["O", "1a", 0.8254, 0.7331, 0.9257], ["O", "1a", 0.8827, 0.2387, 0.4317], ["O", "1a", 0.9986, 0.6379, 0.2032]], "relaxed_in": "r²SCAN+U (U = 1 eV on Cr)", "starting_structure": "a calculated one from the Materials Project"}, "ground_state": {"method": "r²SCAN+U", "program": "dft", "energy_above_hull_meV_per_atom": 96, "magnetic_order": "ferrimagnetic"}, "notes_on_the_results": {"notes": ["They are fitted to E = −Σ J e·e over pairs of unit vectors, so a positive J favours parallel spins. There are 16 couplings, out to 5.5 Å, which take in those of longer bonds. Of the couplings, 7 are too small to tell from none, and taken as none. The fit has no separate term for 3 bonds within that reach, the shortest at 5.50 Å, so their couplings are either missing or taken in by others. The fit misses the energies by 0.36 meV per spin, where those energies span 15 meV per spin. With only 9 of the couplings it misses by 0.52, so the others may be standing in for something else, and the results are rough.", "All of one atom's couplings add up to: Cr1 +9.20, Cr2 +24.1, Cr3 +23.6, Cr4 +11.1 meV. In such a sum each counts as positive where it favours this order. In the model, parallel spins lie 15 meV per spin above this order, with the structure held.", "In the model this order is stable against every small turn, so no spiral, canting or other order lies lower.", "In a classical Monte Carlo (UppASD) it orders at 2.7 K, against 73 K in mean field. Its couplings of over a twentieth of the strongest join the spins only into chains. The Monte Carlo's figure then rests on what little holds the order together, and on the shape of the sample that was simulated, so it isn't given as a value. Whether and where the real crystal orders would also depend on quantum fluctuations and on the anisotropy, which is left out.", "The magnons are from linear spin-wave theory without anisotropy, and long waves travel at 2.2 km/s in the fastest direction. The long waves' speed in the slowest direction couldn't be settled.", "With the same couplings, quantum spins that all had one S would have mean-field and Curie–Weiss temperatures (S + 1)/S times as large as these classical ones. But the model's moments differ in size, and if the real spins do too, no such factor holds."]}, "run_times": {"this_property": ["r²SCAN+U single point, 24 runs (spin-polarised): from 28 s (50 atoms, 36 k-points) to 90 s (50 atoms, 48 k-points) on 16 vCPUs (AMD EPYC), summing to 19 min.", "UppASD, classical Heisenberg Monte Carlo temperature scan with the model's ground state and spin waves (4 spins and 9 couplings per cell, supercells of some thousands of spins): 29 s on 16 vCPUs (AMD EPYC).", "Together these used 5.2 vCPU-hours."]}}